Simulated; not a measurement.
{"formula": "ZnGaVO4", "space_group": "C2/m", "property": "band gap and magnetic moments under pressure", "method": {"name": "r²SCAN+U (U = 1 eV on V), from cells of slightly less and more volume with the shape and atoms relaxed, at 0 K", "program": "dft", "known_error": "In our tests of r²SCAN on nine mostly stiff crystals without moments, the gap's dE/d ln V was on average 1.0 eV from the measured one and its dE/dP 7 meV per GPa, though a soft crystal's error per GPa can be many times that, and those tests say nothing of a magnet's slopes."}, "notes": ["The remaining notes are on the crystal's structure and ground state.", "In our tests on oxides, the gap in r²SCAN with a U missed measured ones by 0.5 eV on average, and was about as often too wide as too narrow.", "r²SCAN+U can choose the wrong magnetic order, or give one to a crystal that really has none.", "With a U, an order of the d orbitals can distort a crystal far more than it really does."], "caution": "Some of these results are doubtful; see the notes after them.", "structure": {"cell": {"a": 10.323, "b": 5.893, "c": 5.875, "beta": 124.44}, "sites": [["Zn", "4i", 0.3759, 0, 0.6259], ["Ga", "2a", 0, 0, 0], ["Ga", "2c", 0, 0, 0.5], ["V", "4e", 0.25, 0.25, 0], ["O", "4i", 0.2347, 0, 0.7538], ["O", "4i", 0.2376, 0, 0.2171], ["O", "8j", 0.0087, 0.2259, 0.7594]], "relaxed_in": "r²SCAN+U (U = 1 eV on V)", "starting_structure": "a calculated one from the Alexandria database"}, "values": {"gap_slope_with_pressure_meV_per_GPa": 1.3, "gap_slope_with_log_volume_eV": -0.25, "least_direct_gap_slope_with_log_volume_eV": null, "log_moment_slope_with_log_volume": 0.16, "hydrostatic_bulk_modulus_GPa": 191}, "ground_state": {"method": "r²SCAN+U", "program": "dft", "energy_above_hull_meV_per_atom": 16, "band_gap_eV": 1.25, "magnetic_order": "antiferromagnetic"}, "notes_on_the_results": {"notes": ["With 2% less and more volume (steps of 0.02 in ln V), and the shape and atoms relaxed, in the same magnetic order, the pressure changes by +4.00 and −3.66 GPa, which is a bulk modulus of 191 GPa. Each 1% of volume changes a by 0.34%, b by 0.33% and c by 0.32%, and the angles too.", "The r²SCAN+U gap changes by +1 meV when squeezed and by −8 meV when stretched, so dE/d ln V is −0.25 eV and dE/dP is 1.3 meV per GPa. The two sides differ, so that slope is rough.", "The least direct gap changes by −1 meV when squeezed and by −38 meV when stretched. Those make no single slope. The squeezed side alone gives a dE/d ln V of 0.07 eV and the stretched side −1.88, and neither counts as a result.", "The integral of the spin density's size, which is 0.30 μB per atom, changes by −0.32% when squeezed and by +0.34% when stretched, so d ln m/d ln V is 0.16.", "Its elastic constants didn't settle whether the structure is mechanically stable, and these results are for it with its symmetry kept.", "A slope of under 1 eV in the volume is within the method's error, so even its sign is unsure.", "The remaining notes are on the crystal's structure and ground state.", "The crystal's structure is within 0.1 Å of space group Imma.", "The crystal's relaxation began in space group Imma with 14 atoms in the primitive cell, and didn't keep that symmetry."]}, "run_times": {"this_property": ["r²SCAN+U relaxation in a fixed cell, 7 runs (28 atoms, 140 k-points, spin-polarised): from 36 s (2 steps) to 67 s (4 steps) on 16 vCPUs (AMD EPYC), summing to 6.5 min.", "r²SCAN+U single point with band energies, 3 runs (28 atoms, 140 k-points, spin-polarised): from 42 s (bands at 60 k-points) to 46 s (bands at 81 k-points) on 16 vCPUs (AMD EPYC), summing to 2.2 min.", "Together these used 2.3 vCPU-hours."]}}